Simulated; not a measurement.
{"series": "A free film of a compound in the phase antipolar orthorhombic (Pbca) with (100) faces, 6 layers of cations thick, at its crystal's own lattice, with 1 × (O added as a peroxide) on each face of the cell", "what_changes": "the compound", "about": "These values are gathered from the members' own records, and the series may have further members that aren't given here. A pair of members is compared in the methods that have both. The methods disagree on it if two put it in opposite orders, each by more than any stated margin, and it's otherwise too close to tell if one is within that margin. Signs are counted likewise. A percentage is null where the mean size is within the margin. Agreement between methods doesn't show that they're right.", "quantities": [{"quantity": "the mean surface energy of its two faces, against free O2 at 0 K, in J/m²", "methods_and_checks": ["Single points, in VASP unless another code is named, on r²SCAN+rVV10 structures that the learned potential PET-MAD searched, at 0 K with static nuclei. One-shot HSE06 is HSE06's energy and levels on r²SCAN+rVV10's orbitals, without self-consistency. It hasn't been checked against measurements. A search with twice the effort, from another seed, found a lower form, by over 0.02 J/m², in 3 of 34 films with an ending or moved ions that keep their phase. The largest gain was 0.09 J/m², or 8% of their mean surface energy. The records give the forms so found, but a film with no such start may have missed as much."], "members": [{"member": "HfO2", "note": "The bare film that its change counts from is only metastable, 0.37 J/m² over one that has left the phase, in r²SCAN+rVV10.", "r²SCAN+rVV10": 2.395, "r²SCAN": 2.168, "PBEsol": 2.002, "LDA": 2.144, "one-shot HSE06": 2.107, "HSE06": 2.099}, {"member": "ZrO2", "note": "The bare film that its change counts from is only metastable, 0.33 J/m² over one that has left the phase, in r²SCAN+rVV10.", "r²SCAN+rVV10": 2.147, "r²SCAN": 1.941, "PBEsol": 1.802, "LDA": 1.945, "one-shot HSE06": 1.921, "HSE06": 1.912}, {"member": "Hf0.5Zr0.5O2", "note": "The bare film that its change counts from is only metastable, 0.36 J/m² over one that has left the phase, in r²SCAN+rVV10.", "r²SCAN+rVV10": 2.252, "r²SCAN": 2.037, "PBEsol": 1.889, "LDA": 2.036, "one-shot HSE06": 2.005, "HSE06": 2.0}], "agreement": {"margin": 0.02, "all methods": {"on_each_member's_sign": {"agree": 3, "disagree": 0}, "on_each_pair's_order": {"agree": 3, "disagree": 0}}, "r²SCAN against r²SCAN+rVV10": {"on_each_member's_sign": {"agree": 3, "disagree": 0}, "on_each_pair's_order": {"agree": 3, "disagree": 0}, "mean_difference": -0.216, "mean_absolute_difference_as_percent_of_the_mean_size": 9.5, "mean_absolute_difference_in_changes_between_members_as_percent_of_their_mean_size": 8.5}, "PBEsol against r²SCAN+rVV10": {"on_each_member's_sign": {"agree": 3, "disagree": 0}, "on_each_pair's_order": {"agree": 3, "disagree": 0}, "mean_difference": -0.367, "mean_absolute_difference_as_percent_of_the_mean_size": 16.2, "mean_absolute_difference_in_changes_between_members_as_percent_of_their_mean_size": 19.4}, "LDA against r²SCAN+rVV10": {"on_each_member's_sign": {"agree": 3, "disagree": 0}, "on_each_pair's_order": {"agree": 3, "disagree": 0}, "mean_difference": -0.223, "mean_absolute_difference_as_percent_of_the_mean_size": 9.8, "mean_absolute_difference_in_changes_between_members_as_percent_of_their_mean_size": 19.8}, "one-shot HSE06 against r²SCAN+rVV10": {"on_each_member's_sign": {"agree": 3, "disagree": 0}, "on_each_pair's_order": {"agree": 3, "disagree": 0}, "mean_difference": -0.254, "mean_absolute_difference_as_percent_of_the_mean_size": 11.2, "mean_absolute_difference_in_changes_between_members_as_percent_of_their_mean_size": 25.0}, "HSE06 against r²SCAN+rVV10": {"on_each_member's_sign": {"agree": 3, "disagree": 0}, "on_each_pair's_order": {"agree": 3, "disagree": 0}, "mean_difference": -0.261, "mean_absolute_difference_as_percent_of_the_mean_size": 11.5, "mean_absolute_difference_in_changes_between_members_as_percent_of_their_mean_size": 24.6}}}, {"quantity": "the film's energy over the compound's usual crystal, against free O2 at 0 K, in meV per cation", "methods_and_checks": ["Single points, in VASP unless another code is named, on r²SCAN+rVV10 structures that the learned potential PET-MAD searched, at 0 K with static nuclei. One-shot HSE06 is HSE06's energy and levels on r²SCAN+rVV10's orbitals, without self-consistency. It hasn't been checked against measurements. A search with twice the effort, from another seed, found a lower form, by over 0.02 J/m², in 3 of 34 films with an ending or moved ions that keep their phase. The largest gain was 0.09 J/m², or 8% of their mean surface energy. The records give the forms so found, but a film with no such start may have missed as much."], "members": [{"member": "HfO2", "note": "The bare film that its change counts from is only metastable, 0.37 J/m² over one that has left the phase, in r²SCAN+rVV10.", "r²SCAN+rVV10": 679.0, "r²SCAN": 637.1, "PBEsol": 590.0, "LDA": 615.5, "one-shot HSE06": 633.3, "HSE06": 631.8}, {"member": "ZrO2", "note": "The bare film that its change counts from is only metastable, 0.33 J/m² over one that has left the phase, in r²SCAN+rVV10.", "r²SCAN+rVV10": 618.7, "r²SCAN": 580.2, "PBEsol": 542.8, "LDA": 567.8, "one-shot HSE06": 589.2, "HSE06": 587.5}, {"member": "Hf0.5Zr0.5O2", "note": "The bare film that its change counts from is only metastable, 0.36 J/m² over one that has left the phase, in r²SCAN+rVV10.", "r²SCAN+rVV10": 642.9, "r²SCAN": 602.9, "PBEsol": 562.2, "LDA": 588.7, "one-shot HSE06": 608.1, "HSE06": 607.2}], "agreement": {"margin": 3.0, "all methods": {"on_each_member's_sign": {"agree": 3, "disagree": 0}, "on_each_pair's_order": {"agree": 3, "disagree": 0}}, "r²SCAN against r²SCAN+rVV10": {"on_each_member's_sign": {"agree": 3, "disagree": 0}, "on_each_pair's_order": {"agree": 3, "disagree": 0}, "mean_difference": -40.1, "mean_absolute_difference_as_percent_of_the_mean_size": 6.2, "mean_absolute_difference_in_changes_between_members_as_percent_of_their_mean_size": 5.6}, "PBEsol against r²SCAN+rVV10": {"on_each_member's_sign": {"agree": 3, "disagree": 0}, "on_each_pair's_order": {"agree": 3, "disagree": 0}, "mean_difference": -81.9, "mean_absolute_difference_as_percent_of_the_mean_size": 12.7, "mean_absolute_difference_in_changes_between_members_as_percent_of_their_mean_size": 21.7}, "LDA against r²SCAN+rVV10": {"on_each_member's_sign": {"agree": 3, "disagree": 0}, "on_each_pair's_order": {"agree": 3, "disagree": 0}, "mean_difference": -56.2, "mean_absolute_difference_as_percent_of_the_mean_size": 8.7, "mean_absolute_difference_in_changes_between_members_as_percent_of_their_mean_size": 20.9}, "one-shot HSE06 against r²SCAN+rVV10": {"on_each_member's_sign": {"agree": 3, "disagree": 0}, "on_each_pair's_order": {"agree": 3, "disagree": 0}, "mean_difference": -36.7, "mean_absolute_difference_as_percent_of_the_mean_size": 5.7, "mean_absolute_difference_in_changes_between_members_as_percent_of_their_mean_size": 26.9}, "HSE06 against r²SCAN+rVV10": {"on_each_member's_sign": {"agree": 3, "disagree": 0}, "on_each_pair's_order": {"agree": 3, "disagree": 0}, "mean_difference": -38.0, "mean_absolute_difference_as_percent_of_the_mean_size": 5.9, "mean_absolute_difference_in_changes_between_members_as_percent_of_their_mean_size": 26.5}}}, {"quantity": "the film's gap, in eV", "methods_and_checks": ["Single points, in VASP unless another code is named, on r²SCAN+rVV10 structures that the learned potential PET-MAD searched, at 0 K with static nuclei. One-shot HSE06 is HSE06's energy and levels on r²SCAN+rVV10's orbitals, without self-consistency. The crystals' ionisation energies in HSE06, one-shot or self-consistent, against 9 from photoemission on oxides and GaN: 7% off on average (our mark is 10%), and 3 are too large in size; the changes between them are 71% off (mark 50%), and 24 of 27 go the right way. This missed our marks. A search with twice the effort, from another seed, found a lower form, by over 0.02 J/m², in 3 of 34 films with an ending or moved ions that keep their phase. The largest gain was 0.09 J/m², or 8% of their mean surface energy. The records give the forms so found, but a film with no such start may have missed as much. One-shot gaps are wider than self-consistent ones by 10% in TiO2, 32% in CeO2, and within 5% of them in our other compounds that had both."], "members": [{"member": "HfO2", "note": "The bare film that its change counts from is only metastable, 0.37 J/m² over one that has left the phase, in r²SCAN+rVV10.", "r²SCAN+rVV10": 4.3, "one-shot HSE06": 5.71, "HSE06": 5.58}, {"member": "ZrO2", "note": "The bare film that its change counts from is only metastable, 0.33 J/m² over one that has left the phase, in r²SCAN+rVV10.", "r²SCAN+rVV10": 3.72, "one-shot HSE06": 5.09, "HSE06": 4.98}, {"member": "Hf0.5Zr0.5O2", "note": "The bare film that its change counts from is only metastable, 0.36 J/m² over one that has left the phase, in r²SCAN+rVV10.", "r²SCAN+rVV10": 4.05, "one-shot HSE06": 5.44, "HSE06": 5.33}], "agreement": {"margin": 0.05, "all methods": {"on_each_member's_sign": {"agree": 3, "disagree": 0}, "on_each_pair's_order": {"agree": 3, "disagree": 0}}, "one-shot HSE06 against r²SCAN+rVV10": {"on_each_member's_sign": {"agree": 3, "disagree": 0}, "on_each_pair's_order": {"agree": 3, "disagree": 0}, "mean_difference": 1.39, "mean_absolute_difference_as_percent_of_the_mean_size": 34.5, "mean_absolute_difference_in_changes_between_members_as_percent_of_their_mean_size": 6.9}, "HSE06 against r²SCAN+rVV10": {"on_each_member's_sign": {"agree": 3, "disagree": 0}, "on_each_pair's_order": {"agree": 3, "disagree": 0}, "mean_difference": 1.27, "mean_absolute_difference_as_percent_of_the_mean_size": 31.6, "mean_absolute_difference_in_changes_between_members_as_percent_of_their_mean_size": 3.4}}}, {"quantity": "the crystal's ionisation energy through the film's faces, as their mean, in eV", "methods_and_checks": ["Single points, in VASP unless another code is named, on r²SCAN+rVV10 structures that the learned potential PET-MAD searched, at 0 K with static nuclei. One-shot HSE06 is HSE06's energy and levels on r²SCAN+rVV10's orbitals, without self-consistency. The crystals' ionisation energies in HSE06, one-shot or self-consistent, against 9 from photoemission on oxides and GaN: 7% off on average (our mark is 10%), and 3 are too large in size; the changes between them are 71% off (mark 50%), and 24 of 27 go the right way. This missed our marks. A search with twice the effort, from another seed, found a lower form, by over 0.02 J/m², in 3 of 34 films with an ending or moved ions that keep their phase. The largest gain was 0.09 J/m², or 8% of their mean surface energy. The records give the forms so found, but a film with no such start may have missed as much. One-shot gaps are wider than self-consistent ones by 10% in TiO2, 32% in CeO2, and within 5% of them in our other compounds that had both."], "members": [{"member": "HfO2", "note": "The bare film that its change counts from is only metastable, 0.37 J/m² over one that has left the phase, in r²SCAN+rVV10.", "r²SCAN+rVV10": 7.94, "one-shot HSE06": 8.7, "HSE06": 8.71}, {"member": "ZrO2", "note": "The bare film that its change counts from is only metastable, 0.33 J/m² over one that has left the phase, in r²SCAN+rVV10.", "r²SCAN+rVV10": 7.81, "one-shot HSE06": 8.57, "HSE06": 8.58}, {"member": "Hf0.5Zr0.5O2", "note": "The bare film that its change counts from is only metastable, 0.36 J/m² over one that has left the phase, in r²SCAN+rVV10.", "r²SCAN+rVV10": 7.83, "one-shot HSE06": 8.59, "HSE06": 8.6}], "agreement": {"margin": 0.05, "all methods": {"on_each_member's_sign": {"agree": 3, "disagree": 0}, "on_each_pair's_order": {"agree": 2, "disagree": 0, "too_close_to_tell": 1}}, "one-shot HSE06 against r²SCAN+rVV10": {"on_each_member's_sign": {"agree": 3, "disagree": 0}, "on_each_pair's_order": {"agree": 2, "disagree": 0, "too_close_to_tell": 1}, "mean_difference": 0.76, "mean_absolute_difference_as_percent_of_the_mean_size": 9.7, "mean_absolute_difference_in_changes_between_members_as_percent_of_their_mean_size": 0.0}, "HSE06 against r²SCAN+rVV10": {"on_each_member's_sign": {"agree": 3, "disagree": 0}, "on_each_pair's_order": {"agree": 2, "disagree": 0, "too_close_to_tell": 1}, "mean_difference": 0.77, "mean_absolute_difference_as_percent_of_the_mean_size": 9.8, "mean_absolute_difference_in_changes_between_members_as_percent_of_their_mean_size": 0.0}}}, {"quantity": "the energy of the change from the bare film, against free O2 at 0 K, in eV for each (O added as a peroxide)", "methods_and_checks": ["Single points, in VASP unless another code is named, on r²SCAN+rVV10 structures that the learned potential PET-MAD searched, at 0 K with static nuclei. One-shot HSE06 is HSE06's energy and levels on r²SCAN+rVV10's orbitals, without self-consistency. It hasn't been checked against measurements. A search with twice the effort, from another seed, found a lower form, by over 0.02 J/m², in 3 of 34 films with an ending or moved ions that keep their phase. The largest gain was 0.09 J/m², or 8% of their mean surface energy. The records give the forms so found, but a film with no such start may have missed as much."], "members": [{"member": "HfO2", "note": "The bare film that its change counts from is only metastable, 0.37 J/m² over one that has left the phase, in r²SCAN+rVV10.", "r²SCAN+rVV10": 0.039, "r²SCAN": 0.092, "PBEsol": 0.088, "LDA": -0.039, "one-shot HSE06": 0.245, "HSE06": 0.242}, {"member": "ZrO2", "note": "The bare film that its change counts from is only metastable, 0.33 J/m² over one that has left the phase, in r²SCAN+rVV10.", "r²SCAN+rVV10": 0.049, "r²SCAN": 0.105, "PBEsol": 0.128, "LDA": -0.007, "one-shot HSE06": 0.277, "HSE06": 0.268}, {"member": "Hf0.5Zr0.5O2", "note": "The bare film that its change counts from is only metastable, 0.36 J/m² over one that has left the phase, in r²SCAN+rVV10.", "r²SCAN+rVV10": 0.029, "r²SCAN": 0.086, "PBEsol": 0.099, "LDA": -0.025, "one-shot HSE06": 0.26, "HSE06": 0.259}], "agreement": {"margin": 0.03, "all methods": {"on_each_member's_sign": {"agree": 0, "disagree": 1, "too_close_to_tell": 2}, "on_each_pair's_order": {"agree": 0, "disagree": 0, "too_close_to_tell": 3}}, "r²SCAN against r²SCAN+rVV10": {"on_each_member's_sign": {"agree": 2, "disagree": 0, "too_close_to_tell": 1}, "on_each_pair's_order": {"agree": 0, "disagree": 0, "too_close_to_tell": 3}, "mean_difference": 0.0553, "mean_absolute_difference_as_percent_of_the_mean_size": 141.9, "mean_absolute_difference_in_changes_between_members_as_percent_of_their_mean_size": null}, "PBEsol against r²SCAN+rVV10": {"on_each_member's_sign": {"agree": 2, "disagree": 0, "too_close_to_tell": 1}, "on_each_pair's_order": {"agree": 0, "disagree": 0, "too_close_to_tell": 3}, "mean_difference": 0.066, "mean_absolute_difference_as_percent_of_the_mean_size": 169.2, "mean_absolute_difference_in_changes_between_members_as_percent_of_their_mean_size": null}, "LDA against r²SCAN+rVV10": {"on_each_member's_sign": {"agree": 0, "disagree": 1, "too_close_to_tell": 2}, "on_each_pair's_order": {"agree": 0, "disagree": 0, "too_close_to_tell": 3}, "mean_difference": -0.0627, "mean_absolute_difference_as_percent_of_the_mean_size": 160.7, "mean_absolute_difference_in_changes_between_members_as_percent_of_their_mean_size": null}, "one-shot HSE06 against r²SCAN+rVV10": {"on_each_member's_sign": {"agree": 2, "disagree": 0, "too_close_to_tell": 1}, "on_each_pair's_order": {"agree": 0, "disagree": 0, "too_close_to_tell": 3}, "mean_difference": 0.222, "mean_absolute_difference_as_percent_of_the_mean_size": 568.4, "mean_absolute_difference_in_changes_between_members_as_percent_of_their_mean_size": null}, "HSE06 against r²SCAN+rVV10": {"on_each_member's_sign": {"agree": 2, "disagree": 0, "too_close_to_tell": 1}, "on_each_pair's_order": {"agree": 0, "disagree": 0, "too_close_to_tell": 3}, "mean_difference": 0.217, "mean_absolute_difference_as_percent_of_the_mean_size": 557.3, "mean_absolute_difference_in_changes_between_members_as_percent_of_their_mean_size": null}}}, {"quantity": "the mean surface stress, in N/m", "methods_and_checks": ["Single points, in VASP unless another code is named, on r²SCAN+rVV10 structures that the learned potential PET-MAD searched, at 0 K with static nuclei. One-shot HSE06 is HSE06's energy and levels on r²SCAN+rVV10's orbitals, without self-consistency. It hasn't been checked against measurements. A search with twice the effort, from another seed, found a lower form, by over 0.02 J/m², in 3 of 34 films with an ending or moved ions that keep their phase. The largest gain was 0.09 J/m², or 8% of their mean surface energy. The records give the forms so found, but a film with no such start may have missed as much."], "members": [{"member": "HfO2", "note": "The bare film that its change counts from is only metastable, 0.37 J/m² over one that has left the phase, in r²SCAN+rVV10.", "r²SCAN+rVV10": 3.76}, {"member": "ZrO2", "note": "The bare film that its change counts from is only metastable, 0.33 J/m² over one that has left the phase, in r²SCAN+rVV10.", "r²SCAN+rVV10": 3.65}, {"member": "Hf0.5Zr0.5O2", "note": "The bare film that its change counts from is only metastable, 0.36 J/m² over one that has left the phase, in r²SCAN+rVV10.", "r²SCAN+rVV10": 3.91}]}]}